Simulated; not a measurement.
{"material": "amorphous B₂O₃ on InAs", "family": "amorphous insulators on silicon, germanium and other cubic channels", "design": {"channel": "InAs", "host": "B", "guest": null, "share": 0.2, "nitrogen": 0}, "what": "one periodic stack of amorphous B₂O₃ and InAs(001), with two interfaces", "formula": "In48As40B78O129", "method": "A stack is periodic, with two abrupt interfaces on InAs(001), and has no native oxide, interlayer, hydrogen or fixed charge. Both of the channel's faces end in In. The insulator has just enough extra anions to take the electrons of the faces' cut bonds. The insulator was melted and quenched between the faces by the learned potential PET-MAD, with every mass set to 25 u, under restraints that keep the channel whole, its back bonds free of anions, the anions apart and the film unpolarised. Then r²SCAN relaxed it for up to about eight steps at one k-point, with the channel's inner planes held, and lined up the two sides by the potentials at their atoms. The insulator's edges are medians over 6 cells of the glass alone, which PET-MAD quenched and r²SCAN relaxed. They are from PBE0 with 1/ε∞ of exact exchange, in one snapshot of PET-MAD's zero-point and 300 K vibrations. The channel's edges are HSE06's at r²SCAN's lattice, with the valence edge raised as spin–orbit coupling raises r²SCAN's. The code is our DFT code, but for the channel's lattice and spin–orbit shift and the glass's ε∞, which are VASP's.", "check_against_measurements": {"summary": "This method failed its check, against internal photoemission from one group on 12 channels and photoemission from seven groups on silicon. Between channels, a change in the insulator's conduction edge over the channel's valence edge was 0.68 eV off (root mean square), where 0.5 was allowed and predicting no change gives 0.70. A change of insulator was 0.69 eV off for electrons, against 0.64, and 0.87 for holes, against 0.92. Without silica, both were about twice as far off as predicting no change. Against internal photoemission, the conduction edges of insulators other than silica lay 0.5 eV too low on silicon, on average, and 0.5 eV too high on germanium. Barriers for holes were 0.7 eV too high on average, and Al₂O₃'s and HfO₂'s on silicon 0.9 to 2.3 eV too high. Nine of the alloy channels weren't compared, SiGe among them. The channel's gap, which the barrier for electrons subtracts, is unchecked, as are the density, the permittivity and the bonds.", "properties": {}}, "caveats": ["The potential feels no long-range field, and it sets where the ions near the interface end up, and so the interface's dipole. Melting eight pairs again in r²SCAN moved their mean barriers by up to 0.7 eV, and the standard errors leave that out.", "A stack has a gap if r²SCAN gives it over 0.3 eV at its one k-point. The others are averaged in, and the mean is unsound if they are the majority.", "By our own rule, a cell is partly crystallised if its cations' strongest Bragg peak is over half a perfect crystal's. Glassy ones have 0.15 to 0.4 of it, and some lie between.", "The hybrid's gaps of these glasses can miss those of real films by about 2 eV either way. Silica's is 9.9 eV against a measured 8.9 (Afanas'ev and Stesmans, 2000)."], "this_stack": {"electron_barrier_ev": 4.529, "hole_barrier_ev": 5.619, "r2scan_gap_at_one_k_point_ev": 1.363}, "mean_of_all_stacks": {"electron_barrier_ev": 5.715, "hole_barrier_ev": 4.433, "percent_with_a_gap": 90.0}, "partly_crystallised": false, "strongest_bragg_peak_of_the_cations": 0.145, "mean_atom_of_the_channel_faces": {"bonds_to_insulator_anions": 2.625, "bonds_to_insulator_cations": 0.125, "bonds_along_the_face": 0.0, "share_with_under_four_bonds": 0.062}, "largest_force_left_ev_angstrom": 0.187, "quench_ps": 14.1, "structure_from_learned_potential": {"lattice_angstrom": [[12.219, 0.0, 0.0], [0.0, 12.219, 0.0], [0.0, 0.0, 36.251]], "sites_fractional": [["In", 0.0239, 0.0044, 0.41], ["In", 0.3137, 0.2117, 0.4431], ["In", 0.0191, 0.5034, 0.4058], ["In", 0.2421, 0.731, 0.419], ["In", 0.5088, 0.9973, 0.4266], ["In", 0.7845, 0.2814, 0.4156], ["In", 0.4874, 0.4837, 0.4171], ["In", 0.7677, 0.8027, 0.4245], ["As", 0.1496, 0.3569, 0.3815], ["As", 0.3851, 0.1228, 0.3812], ["As", 0.1392, 0.867, 0.3746], ["As", 0.3755, 0.6215, 0.3767], ["As", 0.6318, 0.3777, 0.3773], ["As", 0.8885, 0.135, 0.3764], ["As", 0.628, 0.8835, 0.3777], ["As", 0.8721, 0.6412, 0.3812], ["In", 0.0147, 0.2631, 0.3356], ["In", 0.2601, 0.0088, 0.3368], ["In", 0.9985, 0.7502, 0.3356], ["In", 0.2471, 0.4952, 0.3367], ["In", 0.5008, 0.2485, 0.3376], ["In", 0.753, 0.0053, 0.3365], ["In", 0.5033, 0.7522, 0.3375], ["In", 0.7553, 0.5098, 0.3369], ["As", 0.125, 0.125, 0.2949], ["As", 0.375, 0.375, 0.2949], ["As", 0.125, 0.625, 0.2949], ["As", 0.375, 0.875, 0.2949], ["As", 0.625, 0.125, 0.2949], ["As", 0.875, 0.375, 0.2949], ["As", 0.625, 0.625, 0.2949], ["As", 0.875, 0.875, 0.2949], ["In", 0.0, 0.0, 0.2528], ["In", 0.25, 0.25, 0.2528], ["In", 0.0, 0.5, 0.2528], ["In", 0.25, 0.75, 0.2528], ["In", 0.5, 0.0, 0.2528], ["In", 0.75, 0.25, 0.2528], ["In", 0.5, 0.5, 0.2528], ["In", 0.75, 0.75, 0.2528], ["As", 0.125, 0.375, 0.2107], ["As", 0.375, 0.125, 0.2107], ["As", 0.125, 0.875, 0.2107], ["As", 0.375, 0.625, 0.2107], ["As", 0.625, 0.375, 0.2107], ["As", 0.875, 0.125, 0.2107], ["As", 0.625, 0.875, 0.2107], ["As", 0.875, 0.625, 0.2107], ["In", 0.0, 0.25, 0.1685], ["In", 0.25, 0.0, 0.1685], ["In", 0.0, 0.75, 0.1685], ["In", 0.25, 0.5, 0.1685], ["In", 0.5, 0.25, 0.1685], ["In", 0.75, 0.0, 0.1685], ["In", 0.5, 0.75, 0.1685], ["In", 0.75, 0.5, 0.1685], ["As", 0.125, 0.125, 0.1264], ["As", 0.375, 0.375, 0.1264], ["As", 0.125, 0.625, 0.1264], ["As", 0.375, 0.875, 0.1264], ["As", 0.625, 0.125, 0.1264], ["As", 0.875, 0.375, 0.1264], ["As", 0.625, 0.625, 0.1264], ["As", 0.875, 0.875, 0.1264], ["In", 0.9958, 0.0057, 0.0824], ["In", 0.2583, 0.2406, 0.0861], ["In", 0.9957, 0.5049, 0.0862], ["In", 0.2408, 0.7591, 0.0854], ["In", 0.5026, 0.001, 0.0842], ["In", 0.7503, 0.2474, 0.0828], ["In", 0.505, 0.4963, 0.0829], ["In", 0.7511, 0.7472, 0.0839], ["As", 0.13, 0.3746, 0.05], ["As", 0.3752, 0.1209, 0.0414], ["As", 0.1315, 0.8875, 0.0416], ["As", 0.3734, 0.6386, 0.0448], ["As", 0.6102, 0.3554, 0.0403], ["As", 0.8919, 0.1472, 0.0392], ["As", 0.6267, 0.8776, 0.0402], ["As", 0.8802, 0.6267, 0.0417], ["In", 0.0326, 0.3218, 0.9899], ["In", 0.2554, 0.0152, 0.9904], ["In", 0.0044, 0.7653, 0.001], ["In", 0.2426, 0.5067, 0.008], ["In", 0.4473, 0.2454, 0.9877], ["In", 0.7711, 0.0024, 0.0061], ["In", 0.4553, 0.8014, 0.0038], ["In", 0.758, 0.4761, 0.0101], ["B", 0.3723, 0.1404, 0.56], ["O", 0.5169, 0.8214, 0.8217], ["B", 0.7887, 0.3846, 0.5574], ["O", 0.1611, 0.1243, 0.4493], ["O", 0.1736, 0.7221, 0.793], ["O", 0.9795, 0.8496, 0.5612], ["O", 0.4678, 0.0273, 0.7562], ["B", 0.1643, 0.553, 0.4709], ["O", 0.8931, 0.6612, 0.7008], ["O", 0.3571, 0.8011, 0.7875], ["O", 0.6807, 0.3922, 0.6723], ["O", 0.2767, 0.7146, 0.7377], ["O", 0.3113, 0.6872, 0.9059], ["B", 0.051, 0.5635, 0.9511], ["O", 0.9011, 0.8996, 0.4432], ["B", 0.6582, 0.7746, 0.4866], ["O", 0.0557, 0.6716, 0.9579], ["B", 0.104, 0.9287, 0.7027], ["O", 0.0709, 0.4082, 0.5922], ["O", 0.9818, 0.5991, 0.7756], ["B", 0.6725, 0.5854, 0.4628], ["B", 0.588, 0.1632, 0.6551], ["B", 0.8238, 0.9133, 0.6603], ["O", 0.6968, 0.7658, 0.8371], ["O", 0.577, 0.6124, 0.6295], ["B", 0.9968, 0.4996, 0.7605], ["O", 0.8749, 0.378, 0.9771], ["O", 0.6658, 0.2216, 0.7376], ["B", 0.8133, 0.2505, 0.503], ["O", 0.5669, 0.5845, 0.4539], ["B", 0.2683, 0.7472, 0.7739], ["O", 0.6983, 0.1758, 0.6507], ["O", 0.8496, 0.4926, 0.6714], ["O", 0.938, 0.9686, 0.7779], ["B", 0.2917, 0.2301, 0.8344], ["O", 0.3489, 0.4467, 0.8816], ["B", 0.0039, 0.3165, 0.8495], ["B", 0.2633, 0.301, 0.5304], ["O", 0.3438, 0.7935, 0.8527], ["O", 0.2339, 0.7642, 0.6754], ["B", 0.4925, 0.5497, 0.6153], ["O", 0.7031, 0.4331, 0.5749], ["O", 0.5317, 0.4862, 0.9503], ["O", 0.042, 0.2856, 0.7447], ["O", 0.6311, 0.3031, 0.8899], ["B", 0.8979, 0.7734, 0.7023], ["B", 0.793, 0.2141, 0.6358], ["B", 0.7223, 0.9909, 0.7152], ["O", 0.9887, 0.5237, 0.9221], ["B", 0.1275, 0.9102, 0.8659], ["B", 0.85, 0.4847, 0.4619], ["B", 0.318, 0.3415, 0.891], ["O", 0.2005, 0.3811, 0.5451], ["O", 0.4361, 0.6392, 0.5194], ["B", 0.2262, 0.7791, 0.7126], ["B", 0.8549, 0.0421, 0.6025], ["O", 0.3473, 0.1728, 0.7605], ["O", 0.3868, 0.3735, 0.444], ["O", 0.2309, 0.3222, 0.745], ["O", 0.4792, 0.7149, 0.9393], ["O", 0.6022, 0.1353, 0.4994], ["B", 0.9291, 0.6579, 0.8015], ["O", 0.5851, 0.5116, 0.5297], ["O", 0.9697, 0.6981, 0.5199], ["O", 0.2604, 0.5013, 0.47], ["O", 0.2872, 0.3101, 0.4931], ["B", 0.558, 0.7076, 0.9104], ["O", 0.4537, 0.1105, 0.5369], ["B", 0.1776, 0.834, 0.652], ["O", 0.1634, 0.8636, 0.7266], ["O", 0.8881, 0.8758, 0.9812], ["B", 0.2873, 0.5426, 0.6137], ["B", 0.4253, 0.0693, 0.6233], ["O", 0.6204, 0.6169, 0.9102], ["O", 0.0137, 0.255, 0.5581], ["O", 0.7266, 0.6458, 0.6684], ["B", 0.9161, 0.9296, 0.5465], ["O", 0.0178, 0.9839, 0.7177], ["O", 0.5168, 0.4744, 0.5887], ["B", 0.098, 0.0982, 0.4781], ["B", 0.0962, 0.7668, 0.8145], ["B", 0.7232, 0.6629, 0.8247], ["B", 0.4204, 0.5011, 0.8596], ["O", 0.3939, 0.8765, 0.4388], ["O", 0.9911, 0.7375, 0.8195], ["B", 0.6017, 0.4382, 0.6951], ["O", 0.4217, 0.4489, 0.5042], ["O", 0.599, 0.7467, 0.5169], ["B", 0.5918, 0.7896, 0.8477], ["B", 0.7699, 0.1821, 0.7326], ["O", 0.7377, 0.218, 0.8437], ["O", 0.796, 0.0135, 0.9496], ["O", 0.2652, 0.7734, 0.4721], ["O", 0.6936, 0.4053, 0.8382], ["O", 0.9605, 0.9407, 0.9226], ["O", 0.5584, 0.7854, 0.8841], ["B", 0.615, 0.4839, 0.8361], ["O", 0.3611, 0.8964, 0.9738], ["O", 0.3023, 0.3009, 0.8054], ["O", 0.1069, 0.4867, 0.9723], ["O", 0.8512, 0.1515, 0.6112], ["B", 0.8375, 0.2111, 0.828], ["B", 0.9569, 0.9285, 0.7438], ["O", 0.737, 0.9359, 0.6831], ["O", 0.2675, 0.3295, 0.9239], ["B", 0.7884, 0.4022, 0.6625], ["O", 0.2938, 0.1754, 0.9629], ["O", 0.0268, 0.0098, 0.4704], ["O", 0.9122, 0.4293, 0.7526], ["O", 0.5401, 0.1966, 0.6876], ["O", 0.9155, 0.2081, 0.5025], ["B", 0.6582, 0.1529, 0.4677], ["B", 0.0664, 0.9659, 0.9297], ["O", 0.8981, 0.4046, 0.4405], ["B", 0.8211, 0.3513, 0.9446], ["B", 0.3382, 0.417, 0.4787], ["O", 0.3891, 0.5688, 0.6267], ["O", 0.4934, 0.9398, 0.6982], ["B", 0.3512, 0.6966, 0.8706], ["O", 0.1339, 0.9627, 0.8956], ["B", 0.99, 0.3552, 0.5733], ["O", 0.7121, 0.5529, 0.9624], ["B", 0.5334, 0.9721, 0.732], ["O", 0.1118, 0.2407, 0.9494], ["O", 0.2615, 0.4383, 0.6037], ["O", 0.9089, 0.2973, 0.8314], ["O", 0.3827, 0.9972, 0.6483], ["B", 0.6883, 0.3097, 0.8582], ["B", 0.9519, 0.0579, 0.8002], ["O", 0.1638, 0.8113, 0.6158], ["B", 0.6029, 0.473, 0.564], ["O", 0.6639, 0.8674, 0.4674], ["B", 0.02, 0.7508, 0.5488], ["O", 0.8618, 0.1188, 0.8081], ["O", 0.4313, 0.828, 0.5017], ["O", 0.3305, 0.2531, 0.8682], ["B", 0.822, 0.5989, 0.6802], ["O", 0.8557, 0.2515, 0.735], ["B", 0.1777, 0.4073, 0.581], ["B", 0.9339, 0.942, 0.4762], ["O", 0.879, 0.0173, 0.5662], ["B", 0.4037, 0.9951, 0.685], ["O", 0.8357, 0.3155, 0.6442], ["O", 0.7382, 0.4939, 0.4591], ["O", 0.3635, 0.0897, 0.5933], ["O", 0.3553, 0.5751, 0.9567], ["B", 0.4287, 0.4881, 0.9637], ["O", 0.9074, 0.5549, 0.4834], ["O", 0.6417, 0.9636, 0.7396], ["O", 0.8235, 0.6374, 0.811], ["B", 0.5876, 0.2611, 0.7148], ["O", 0.6387, 0.5883, 0.8253], ["O", 0.0957, 0.5572, 0.501], ["B", 0.1265, 0.3597, 0.7479], ["B", 0.4061, 0.8066, 0.8211], ["B", 0.4784, 0.535, 0.5168], ["O", 0.3839, 0.4106, 0.9858], ["O", 0.7236, 0.6861, 0.4713], ["O", 0.7914, 0.0765, 0.723], ["O", 0.1255, 0.9254, 0.6659], ["O", 0.5511, 0.3678, 0.7188], ["B", 0.9352, 0.322, 0.7443], ["O", 0.8358, 0.9602, 0.6266], ["O", 0.7665, 0.3177, 0.5276], ["B", 0.0056, 0.2043, 0.5255], ["B", 0.2925, 0.265, 0.7694], ["B", 0.8801, 0.9428, 0.9502], ["O", 0.2955, 0.2172, 0.5522], ["B", 0.9938, 0.6029, 0.5015], ["O", 0.7524, 0.2225, 0.4713], ["B", 0.9607, 0.4336, 0.9025], ["B", 0.6231, 0.5511, 0.9422], ["O", 0.5095, 0.4533, 0.8445], ["O", 0.5738, 0.5445, 0.6911], ["O", 0.0179, 0.4068, 0.8714], ["B", 0.1216, 0.1523, 0.8295], ["O", 0.5392, 0.2361, 0.942], ["O", 0.1126, 0.9904, 0.9609], ["O", 0.3371, 0.054, 0.7084], ["O", 0.8889, 0.9268, 0.5093], ["B", 0.222, 0.2451, 0.9451], ["O", 0.0933, 0.2509, 0.8449], ["O", 0.0941, 0.1482, 0.5119], ["O", 0.1056, 0.7017, 0.5656], ["O", 0.0527, 0.074, 0.8162], ["O", 0.9146, 0.8252, 0.7356], ["O", 0.8912, 0.406, 0.57], ["B", 0.4867, 0.7381, 0.5136], ["B", 0.6291, 0.2793, 0.9269], ["B", 0.4908, 0.1169, 0.5018], ["O", 0.5268, 0.1181, 0.6277], ["O", 0.2113, 0.6229, 0.6117], ["O", 0.2318, 0.1332, 0.8285], ["B", 0.3806, 0.0843, 0.7418], ["B", 0.6248, 0.6026, 0.6628], ["O", 0.72, 0.3063, 0.9485], ["O", 0.4028, 0.612, 0.853], ["O", 0.1255, 0.6051, 0.4385], ["O", 0.1036, 0.4677, 0.7538], ["O", 0.4287, 0.1024, 0.4709], ["B", 0.1627, 0.7129, 0.5979], ["O", 0.8711, 0.3681, 0.9112], ["B", 0.3795, 0.6614, 0.9339], ["O", 0.893, 0.8303, 0.6697], ["O", 0.6386, 0.1182, 0.4337], ["O", 0.129, 0.8593, 0.8358], ["B", 0.3619, 0.8283, 0.4713]]}, "structure_after_r2scan": {"lattice_angstrom": [[12.219, 0.0, 0.0], [0.0, 12.219, 0.0], [0.0, 0.0, 36.251]], "sites_fractional": [["In", 0.0201, 0.0087, 0.41], ["In", 0.2986, 0.2097, 0.4432], ["In", 0.0068, 0.501, 0.4046], ["In", 0.2328, 0.7322, 0.419], ["In", 0.5029, 0.9873, 0.4321], ["In", 0.7678, 0.2744, 0.4162], ["In", 0.4743, 0.4798, 0.4171], ["In", 0.7526, 0.8039, 0.4218], ["As", 0.1424, 0.3559, 0.3829], ["As", 0.3816, 0.1158, 0.3835], ["As", 0.1318, 0.8682, 0.3748], ["As", 0.3675, 0.6215, 0.3772], ["As", 0.6211, 0.3757, 0.3774], ["As", 0.8811, 0.1351, 0.3772], ["As", 0.6149, 0.8873, 0.3763], ["As", 0.8632, 0.6412, 0.381], ["In", 0.0113, 0.2607, 0.336], ["In", 0.2578, 0.0069, 0.3373], ["In", 0.9949, 0.747, 0.3357], ["In", 0.2427, 0.4917, 0.3371], ["In", 0.494, 0.2426, 0.3381], ["In", 0.7502, 0.0024, 0.3364], ["In", 0.4987, 0.7476, 0.3372], ["In", 0.7505, 0.5053, 0.3372], ["As", 0.125, 0.125, 0.2949], ["As", 0.375, 0.375, 0.2949], ["As", 0.125, 0.625, 0.2949], ["As", 0.375, 0.875, 0.2949], ["As", 0.625, 0.125, 0.2949], ["As", 0.875, 0.375, 0.2949], ["As", 0.625, 0.625, 0.2949], ["As", 0.875, 0.875, 0.2949], ["In", 0.0, 0.0, 0.2528], ["In", 0.25, 0.25, 0.2528], ["In", 0.0, 0.5, 0.2528], ["In", 0.25, 0.75, 0.2528], ["In", 0.5, 0.0, 0.2528], ["In", 0.75, 0.25, 0.2528], ["In", 0.5, 0.5, 0.2528], ["In", 0.75, 0.75, 0.2528], ["As", 0.125, 0.375, 0.2107], ["As", 0.375, 0.125, 0.2107], ["As", 0.125, 0.875, 0.2107], ["As", 0.375, 0.625, 0.2107], ["As", 0.625, 0.375, 0.2107], ["As", 0.875, 0.125, 0.2107], ["As", 0.625, 0.875, 0.2107], ["As", 0.875, 0.625, 0.2107], ["In", 0.0, 0.25, 0.1685], ["In", 0.25, 0.0, 0.1685], ["In", 0.0, 0.75, 0.1685], ["In", 0.25, 0.5, 0.1685], ["In", 0.5, 0.25, 0.1685], ["In", 0.75, 0.0, 0.1685], ["In", 0.5, 0.75, 0.1685], ["In", 0.75, 0.5, 0.1685], ["As", 0.125, 0.125, 0.1264], ["As", 0.375, 0.375, 0.1264], ["As", 0.125, 0.625, 0.1264], ["As", 0.375, 0.875, 0.1264], ["As", 0.625, 0.125, 0.1264], ["As", 0.875, 0.375, 0.1264], ["As", 0.625, 0.625, 0.1264], ["As", 0.875, 0.875, 0.1264], ["In", 0.0001, 0.0011, 0.0821], ["In", 0.2622, 0.2364, 0.0872], ["In", 0.9947, 0.5057, 0.0862], ["In", 0.2449, 0.7548, 0.0844], ["In", 0.5074, 0.9969, 0.0846], ["In", 0.7502, 0.2479, 0.0827], ["In", 0.5061, 0.4935, 0.0835], ["In", 0.7529, 0.7464, 0.0838], ["As", 0.133, 0.3728, 0.0533], ["As", 0.3656, 0.1019, 0.044], ["As", 0.1278, 0.8763, 0.0394], ["As", 0.3725, 0.6264, 0.0432], ["As", 0.6049, 0.3503, 0.0406], ["As", 0.8933, 0.1433, 0.0395], ["As", 0.6337, 0.8769, 0.0394], ["As", 0.8753, 0.6213, 0.0403], ["In", 0.0234, 0.3021, 0.9979], ["In", 0.2533, 0.9889, 0.989], ["In", 0.0028, 0.749, 0.998], ["In", 0.2386, 0.4931, 0.0062], ["In", 0.443, 0.2269, 0.9928], ["In", 0.7786, 0.9992, 0.003], ["In", 0.4631, 0.7889, 0.0067], ["In", 0.7497, 0.4729, 0.0091], ["B", 0.34, 0.1482, 0.5606], ["O", 0.4779, 0.7506, 0.8087], ["B", 0.7695, 0.3977, 0.5594], ["O", 0.1413, 0.125, 0.4499], ["O", 0.1272, 0.6715, 0.7839], ["O", 0.9767, 0.856, 0.5518], ["O", 0.4842, 0.0219, 0.7543], ["B", 0.1501, 0.5516, 0.4686], ["O", 0.8973, 0.6245, 0.7014], ["O", 0.3152, 0.7351, 0.7761], ["O", 0.6738, 0.3688, 0.6679], ["O", 0.2143, 0.6741, 0.726], ["O", 0.3012, 0.6516, 0.9012], ["B", 0.0428, 0.5388, 0.95], ["O", 0.8827, 0.9038, 0.4409], ["B", 0.6331, 0.7787, 0.4837], ["O", 0.0421, 0.6487, 0.9545], ["B", 0.0842, 0.9212, 0.7014], ["O", 0.0545, 0.4347, 0.5883], ["O", 0.9479, 0.5357, 0.7716], ["B", 0.6534, 0.5901, 0.4608], ["B", 0.5779, 0.1485, 0.6459], ["B", 0.8353, 0.8675, 0.6557], ["O", 0.6613, 0.7063, 0.8237], ["O", 0.5717, 0.6154, 0.6349], ["B", 0.9767, 0.4374, 0.7584], ["O", 0.8708, 0.3681, 0.9814], ["O", 0.6852, 0.21, 0.7321], ["B", 0.7914, 0.264, 0.5047], ["O", 0.5464, 0.5868, 0.4544], ["B", 0.219, 0.6948, 0.7633], ["O", 0.6787, 0.163, 0.6309], ["O", 0.8486, 0.4566, 0.6735], ["O", 0.9082, 0.9321, 0.7779], ["B", 0.2614, 0.1906, 0.841], ["O", 0.3212, 0.4014, 0.8833], ["B", 0.98, 0.2674, 0.8532], ["B", 0.2448, 0.3138, 0.5312], ["O", 0.3065, 0.7278, 0.8413], ["O", 0.1757, 0.75, 0.6668], ["B", 0.4825, 0.5653, 0.6186], ["O", 0.6854, 0.4482, 0.5771], ["O", 0.5256, 0.4631, 0.9479], ["O", 0.0458, 0.2266, 0.7559], ["O", 0.6316, 0.2789, 0.8983], ["B", 0.9041, 0.7361, 0.7021], ["B", 0.7882, 0.1834, 0.6341], ["B", 0.7131, 0.9546, 0.703], ["O", 0.9883, 0.4915, 0.9202], ["B", 0.1071, 0.8521, 0.859], ["B", 0.83, 0.4859, 0.4591], ["B", 0.2865, 0.302, 0.8964], ["O", 0.2012, 0.4052, 0.5465], ["O", 0.4171, 0.6402, 0.5195], ["B", 0.1846, 0.758, 0.7041], ["B", 0.8585, 0.0089, 0.6038], ["O", 0.3722, 0.1646, 0.7728], ["O", 0.3727, 0.3705, 0.4447], ["O", 0.2298, 0.2841, 0.7512], ["O", 0.4719, 0.6854, 0.9317], ["O", 0.5806, 0.1443, 0.5029], ["B", 0.8947, 0.5915, 0.7983], ["O", 0.568, 0.5144, 0.5297], ["O", 0.9605, 0.6996, 0.5134], ["O", 0.2486, 0.5046, 0.4684], ["O", 0.2663, 0.3155, 0.4938], ["B", 0.543, 0.6695, 0.9016], ["O", 0.4271, 0.1257, 0.5392], ["B", 0.1351, 0.8369, 0.6463], ["O", 0.1537, 0.8545, 0.7214], ["O", 0.8938, 0.8701, 0.9793], ["B", 0.2843, 0.5813, 0.6108], ["B", 0.3895, 0.079, 0.623], ["O", 0.613, 0.5846, 0.9042], ["O", 0.0036, 0.2753, 0.5561], ["O", 0.7281, 0.6128, 0.672], ["B", 0.8997, 0.9301, 0.5418], ["O", 0.9978, 0.9638, 0.7203], ["O", 0.4998, 0.4975, 0.5894], ["B", 0.0762, 0.1005, 0.4785], ["B", 0.0554, 0.709, 0.8086], ["B", 0.6891, 0.5992, 0.8186], ["B", 0.3949, 0.4465, 0.8599], ["O", 0.3776, 0.8732, 0.4408], ["O", 0.9541, 0.6722, 0.8165], ["B", 0.5954, 0.4094, 0.6921], ["O", 0.4064, 0.4497, 0.504], ["O", 0.5781, 0.7486, 0.5148], ["B", 0.556, 0.729, 0.8348], ["B", 0.7721, 0.1403, 0.7287], ["O", 0.7193, 0.1669, 0.8536], ["O", 0.8085, 0.01, 0.9467], ["O", 0.2438, 0.7736, 0.4731], ["O", 0.6691, 0.3488, 0.8394], ["O", 0.9612, 0.9181, 0.9183], ["O", 0.5276, 0.7333, 0.8714], ["B", 0.5874, 0.4233, 0.8368], ["O", 0.3701, 0.8785, 0.9748], ["O", 0.2744, 0.2697, 0.8145], ["O", 0.0974, 0.4678, 0.9736], ["O", 0.8601, 0.1081, 0.6212], ["B", 0.8159, 0.1587, 0.8359], ["B", 0.9423, 0.8973, 0.7445], ["O", 0.7411, 0.8861, 0.6753], ["O", 0.2399, 0.3013, 0.9299], ["B", 0.7844, 0.3705, 0.6626], ["O", 0.2915, 0.1462, 0.9646], ["O", 0.0077, 0.0096, 0.4709], ["O", 0.9008, 0.3564, 0.7516], ["O", 0.5605, 0.1611, 0.6834], ["O", 0.893, 0.2197, 0.5042], ["B", 0.6382, 0.1589, 0.4712], ["B", 0.071, 0.9238, 0.9235], ["O", 0.8788, 0.4042, 0.4391], ["B", 0.82, 0.3257, 0.9505], ["B", 0.3226, 0.4179, 0.4783], ["O", 0.3806, 0.5867, 0.6305], ["O", 0.4677, 0.9457, 0.694], ["B", 0.3286, 0.6436, 0.8648], ["O", 0.1301, 0.903, 0.8879], ["B", 0.9755, 0.3733, 0.5718], ["O", 0.7059, 0.5333, 0.9582], ["B", 0.5271, 0.9622, 0.7258], ["O", 0.103, 0.2013, 0.9623], ["O", 0.2336, 0.4844, 0.605], ["O", 0.8839, 0.2493, 0.8354], ["O", 0.3431, 0.0277, 0.6526], ["B", 0.6733, 0.2645, 0.8646], ["B", 0.9286, 0.0117, 0.8036], ["O", 0.1256, 0.8277, 0.6093], ["B", 0.5859, 0.4865, 0.565], ["O", 0.6343, 0.8715, 0.4644], ["B", 0.0139, 0.7557, 0.5405], ["O", 0.841, 0.0622, 0.8189], ["O", 0.4068, 0.8307, 0.5047], ["O", 0.2899, 0.206, 0.8764], ["B", 0.8234, 0.5632, 0.682], ["O", 0.8685, 0.164, 0.7457], ["B", 0.1637, 0.44, 0.5798], ["B", 0.9114, 0.9456, 0.4739], ["O", 0.863, 0.0074, 0.566], ["B", 0.3817, 0.0153, 0.6873], ["O", 0.8325, 0.2795, 0.6476], ["O", 0.719, 0.4996, 0.4557], ["O", 0.3257, 0.0922, 0.593], ["O", 0.3497, 0.5533, 0.9549], ["B", 0.4238, 0.4667, 0.9623], ["O", 0.8855, 0.5546, 0.482], ["O", 0.6325, 0.9283, 0.7274], ["O", 0.7904, 0.5672, 0.8074], ["B", 0.5988, 0.2324, 0.7096], ["O", 0.6048, 0.526, 0.8233], ["O", 0.0756, 0.5456, 0.4973], ["B", 0.1216, 0.31, 0.7534], ["B", 0.367, 0.7378, 0.8094], ["B", 0.4616, 0.5367, 0.5165], ["O", 0.3796, 0.3914, 0.9854], ["O", 0.7027, 0.693, 0.4686], ["O", 0.7716, 0.0492, 0.707], ["O", 0.0963, 0.9292, 0.664], ["O", 0.5479, 0.333, 0.7141], ["B", 0.9362, 0.25, 0.7511], ["O", 0.8561, 0.9124, 0.6224], ["O", 0.747, 0.334, 0.5291], ["B", 0.987, 0.217, 0.525], ["B", 0.2911, 0.2391, 0.7784], ["B", 0.887, 0.933, 0.9473], ["O", 0.2637, 0.2262, 0.5534], ["B", 0.9776, 0.5992, 0.4973], ["O", 0.7286, 0.2339, 0.474], ["B", 0.9546, 0.3979, 0.9041], ["B", 0.6167, 0.5268, 0.9381], ["O", 0.4844, 0.3913, 0.8478], ["O", 0.568, 0.516, 0.6911], ["O", 0.0015, 0.3627, 0.8716], ["B", 0.098, 0.1035, 0.8319], ["O", 0.5428, 0.2015, 0.9496], ["O", 0.1279, 0.9428, 0.9527], ["O", 0.3356, 0.075, 0.7155], ["O", 0.8593, 0.9345, 0.5064], ["B", 0.2087, 0.2128, 0.9522], ["O", 0.0628, 0.1925, 0.8516], ["O", 0.07, 0.1535, 0.5116], ["O", 0.1008, 0.7088, 0.5578], ["O", 0.035, 0.0254, 0.8152], ["O", 0.9158, 0.7899, 0.7351], ["O", 0.8714, 0.4138, 0.5734], ["B", 0.4653, 0.7398, 0.5138], ["B", 0.6309, 0.2482, 0.9349], ["B", 0.4688, 0.1246, 0.5044], ["O", 0.4952, 0.1187, 0.6232], ["O", 0.2441, 0.6784, 0.5993], ["O", 0.209, 0.0936, 0.83], ["B", 0.3943, 0.0864, 0.7475], ["B", 0.6226, 0.5821, 0.6657], ["O", 0.7222, 0.2749, 0.9562], ["O", 0.3798, 0.5545, 0.8499], ["O", 0.1123, 0.6065, 0.437], ["O", 0.0867, 0.4162, 0.7533], ["O", 0.4103, 0.1025, 0.4734], ["B", 0.1565, 0.7379, 0.5889], ["O", 0.8693, 0.3326, 0.9167], ["B", 0.372, 0.6342, 0.9294], ["O", 0.9064, 0.7907, 0.6689], ["O", 0.6243, 0.1169, 0.4379], ["O", 0.0873, 0.8016, 0.8297], ["B", 0.3403, 0.8283, 0.4733]]}, "definitions": "The barrier for holes is the channel's valence edge less the insulator's, and that for electrons is the insulator's conduction edge less the channel's. By our own rule, the glass's valence edge passes over one filled level for every 20 anions, which in oxides usually puts it 0.2 to 0.7 eV under the highest, and with nitrogen can put it further. Its conduction edge passes over up to as many empty levels that are spread over fewer than ten atoms.", "run_times": ["r²SCAN and HSE06 on the channel's crystal in our DFT code (8 atoms): 52 s on 16 vCPUs (AMD EPYC).", "melt, quench and vibrations of the glass with PET-MAD, 6 runs (130 atoms): 1,594 to 1,760 s each on 4 vCPUs (Intel Xeon).", "r²SCAN relaxation of the glass in our DFT code, 6 runs (130 atoms): 505 to 1,236 s each on 16 vCPUs (AMD EPYC, Intel Xeon).", "levels of the glass in our DFT code, once with HSE06 and twice with dielectric-dependent PBE0, 6 runs (130 atoms): 222 to 370 s each on 16 vCPUs (AMD EPYC, Intel Xeon).", "melt and quench of the insulator on the channel with PET-MAD, 10 runs (295 atoms): 1,273 to 2,359 s each on 16 vCPUs (AMD EPYC, Intel Xeon).", "r²SCAN relaxation of the stack in our DFT code, 10 runs (295 atoms): 361 to 759 s each on 16 vCPUs (Intel Xeon)."]}